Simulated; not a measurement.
{"formula": "V2Ru3In", "space_group": "P4/mmm", "property": "relaxed structure and formation energy", "method": {"name": "r²SCAN", "program": "dft", "known_error": "On magnetic metals in our tests, it missed measured formation enthalpies by 0.08 eV per atom and volumes by 2% on average. Its competing phases and elements may have used one too. Put on one zero, their energies agreed within 0.13 meV per atom in nine of ten, but about one magnetic run in fifty ended in another state."}, "notes": ["A learned potential took the relaxation's first steps, and DFT finished it. No distortion of lower symmetry was looked for, except any that an order of spins or orbitals brings, so the crystal may be unstable against one.", "The hull is built from a list of measured and predicted phases of these elements, in the same method. Most of those were relaxed by a learned potential and then loosely by DFT, which in a few left the potential's cell as it was.", "In our tests the cohesive energies of 22 transition metals missed by 0.4 eV per atom on average, and a compound carries its elements' errors in proportion.", "The states at the Fermi level are averaged over about 0.1 eV.", "A label such as Ru1 counts that element's sites, in the structure's order.", "The formation energy is relative to bcc V, hcp Ru and tetragonal In.", "Our list of phases has no other structure of this formula, so none was compared."], "caution": "Some of these results are doubtful; see the notes after them.", "values": {"formation_energy_eV_per_atom": -0.305, "energy_above_hull_meV_per_atom": 0, "cohesive_energy_eV_per_atom": 5.41, "band_gap_eV": 0.0, "states_at_fermi_level_per_eV_per_atom": 0.76, "unenhanced_sommerfeld_coefficient_mJ_per_K2_per_mol_of_atoms": 1.8, "density_g_per_cm3": 9.95, "volume_Å3_per_atom": 14.47, "magnetic_order": "ferromagnetic", "kind_of_order_is_decided_in_this_method": false, "net_moment_μB_per_formula_unit": 0.74, "dimensions_of_bonding": 3, "is_polar": false, "nearest_neighbours_Å": {"V–Ru": 2.51, "Ru–In": 2.87}, "neighbours": {"V": "8 Ru (4 at 2.51 and 4 at 2.62 Å) and 5 V (4 at 3.01 and 1 at 3.06 Å)", "Ru1": "8 V at 2.62 Å and 6 Ru (2 at 2.86 and 4 at 3.01 Å)", "Ru2": "4 V at 2.51 Å, 5 Ru (1 at 2.86 and 4 at 3.01 Å) and 4 In at 2.87 Å", "In": "8 Ru at 2.87 Å and 4 In at 3.01 Å"}, "shortest_distances_of_other_pairs_Å": {"V–In": 3.25}, "lowest_mixture_of_other_formulas": [{"formula": "V4Ru5In", "space_group": "P4/mmm", "share_of_atoms": 0.556, "formation_energy_eV_per_atom": -0.308, "structure_is_from": "Alexandria"}, {"formula": "Ru2VIn", "space_group": "P4/mmm", "share_of_atoms": 0.444, "formation_energy_eV_per_atom": -0.277, "structure_is_from": "OQMD"}], "energy_above_that_mixture_meV_per_atom": -11}, "structure": {"cell": {"a": 3.012, "c": 9.566}, "sites": [["V", "2g", 0, 0, 0.1598], ["Ru", "1c", 0.5, 0.5, 0], ["Ru", "2h", 0.5, 0.5, 0.2994], ["In", "1b", 0, 0, 0.5]], "relaxed_in": "r²SCAN", "before_relaxation": {"source": "a calculated one from the Alexandria database", "space_group": "P4/mmm", "cell": {"a": 3.022, "c": 9.706}, "sites": [["V", "2g", 0, 0, 0.1575], ["Ru", "1c", 0.5, 0.5, 0], ["Ru", "2h", 0.5, 0.5, 0.2996], ["In", "1b", 0, 0, 0.5]]}}, "notes_on_the_results": {"notes": ["The relaxed crystal is itself among the listed phases, one from Alexandria.", "The magnetic order is undecided, since the lowest states are too close to rank with confidence. DFT often gives a metal weak moments that the real one lacks, so this one's may not be real."]}, "run_times": {"relaxation_and_ground_state": ["The learned potential PET-OMat, first guess at the structure, which DFT may not use (6 atoms): 10 s on 4 vCPUs (AMD EPYC).", "r²SCAN single point, 8 runs: from 8 s (6 atoms, 128 k-points, spin-polarised) to 26 s (12 atoms, 242 k-points, spin-polarised, light settings) on 4 vCPUs (AMD EPYC), summing to 2.1 min.", "r²SCAN single point (12 atoms, 512 k-points, spin-polarised): 10 s on 16 vCPUs (AMD EPYC).", "r²SCAN relaxation (6 atoms, 486 k-points, spin-polarised, 7 steps): 17 s on 16 vCPUs (AMD EPYC).", "r²SCAN single point, 6 runs (spin-polarised, light settings): from 35 s (12 atoms, 243 k-points) to 2.3 min (6 atoms, 486 k-points) on 4 vCPUs (AMD EPYC), summing to 6.3 min.", "r²SCAN single point, 4 runs (12 atoms, 256 k-points, spin-polarised, light settings): 56 to 70 s each on 16 vCPUs (AMD EPYC), summing to 4.2 min.", "r²SCAN single point with band energies (6 atoms, 1,024 k-points, bands at 247 k-points, spin-polarised): 14 s on 16 vCPUs (AMD EPYC).", "Together these used 1.9 vCPU-hours."]}}